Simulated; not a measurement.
{"formula": "Cs2Hg2SnBr4", "space_group": "I4/mmm", "property": "Mössbauer parameters", "of": {"nucleus": "119Sn"}, "method": {"name": "r²SCAN+rVV10", "program": "dft", "known_error": "In our tests its isomer shifts missed 27 measured ones by 0.12 mm/s on average, and its splittings were typically a quarter off, and too large for tin(II)."}, "notes": ["The parameters are for atoms at rest. Velocities are for the γ ray of 23.87 keV. The splitting has the sign of eQVzz, for the excited level's tabulated quadrupole moment Q of −132 mb (Stone, IAEA, INDC(NDS)-0833, 2021).", "The isomer shift is against CaSnO₃ or SnO₂, from the density at the nucleus by a straight line that is fitted to the measured shifts of 27 sites. How well it ranks similar crystals hasn't been tested.", "Spin–orbit coupling is left out, which can move the gradients at and beside Hg and Sn. In our tests it moved some heavy elements' by next to nothing, and Bi's in Bi₂Se₃ by over half."], "caution": "The crystal's structure or ground state is in some doubt; see the notes after the results.", "values": {"sites": {"Sn": {"isomer_shift_mm_per_s": 3.44, "quadrupole_splitting_mm_per_s": 1.59, "Vzz_1e21_V_per_m2": -19.1, "asymmetry": 0, "Vzz_axis": "along c (towards a neighbouring Hg)"}}}, "structure": {"cell": {"a": 8.544, "c": 8.591}, "sites": [["Cs", "4d", 0, 0.5, 0.25], ["Hg", "4e", 0, 0, 0.336], ["Sn", "2a", 0, 0, 0], ["Br", "8h", 0.2405, 0.2405, 0]], "relaxed_in": "r²SCAN+rVV10", "starting_structure": "a calculated one from the Alexandria database"}, "ground_state": {"method": "r²SCAN+rVV10", "program": "dft", "energy_above_hull_meV_per_atom": 27, "magnetic_order": "none"}, "notes_on_the_results": {"notes": ["By Löwdin's projections, Sn's valence shell holds 1.87 s and 1.98 p electrons, of which the p orbital along the axis of Vzz holds 0.93 electrons, and the two across it 0.53 each on average. These counts move charge from anions to cations, so they compare only between sites with like neighbours, and to about 0.03 electron. In our tests such counts followed large changes of a gradient, but not always those of about 10%. In a few test crystals an s electron was worth about +3.6 mm/s of shift, and a p electron −0.4.", "The remaining notes are on the crystal's structure and ground state.", "The ground state's bands, in r²SCAN+rVV10, touch or overlap only slightly, and that functional can close a real gap."]}, "run_times": {"this_property": ["r²SCAN+rVV10 single point with electric field gradients (9 atoms, 5×5×5 k-mesh): 25 s on 4 vCPUs (Intel Xeon).", "r²SCAN+rVV10 single point (9 atoms, 5×5×5 k-mesh): 33 s on 4 vCPUs (Intel Xeon).", "Together these used 3.9 vCPU-minutes."]}}